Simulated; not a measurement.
{"formula": "Ag2VO3F", "space_group": "P2_1/c", "property": "band gap under pressure", "method": {"name": "r²SCAN, from cells of slightly less and more volume with the shape and atoms relaxed, at 0 K", "program": "dft", "known_error": "In our tests of r²SCAN on nine mostly stiff crystals without moments, the gap's dE/d ln V was on average 1.0 eV from the measured one and its dE/dP 7 meV per GPa, though a soft crystal's error per GPa can be many times that."}, "notes": ["The remaining notes are on the crystal's structure and ground state.", "r²SCAN puts Cu's and Ag's filled d levels too high, so such a compound's gap is typically 0.8 to 1.5 eV too narrow, and can close."], "values": {"gap_slope_with_pressure_meV_per_GPa": -14.7, "gap_slope_with_log_volume_eV": 1.08, "least_direct_gap_slope_with_log_volume_eV": 1.15, "hydrostatic_bulk_modulus_GPa": 73.6}, "structure": {"cell": {"a": 5.614, "b": 10.415, "c": 13.689, "beta": 114.56}, "sites": [["Ag", "4e", 0.0808, 0.2456, 0.2741], ["Ag", "4e", 0.1647, 0.5259, 0.4092], ["Ag", "4e", 0.1768, 0.5486, 0.9343], ["Ag", "4e", 0.2622, 0.6991, 0.5859], ["V", "4e", 0.3878, 0.235, 0.0858], ["V", "4e", 0.4321, 0.5167, 0.2144], ["O", "4e", 0.1743, 0.1705, 0.9676], ["O", "4e", 0.1564, 0.6027, 0.1653], ["O", "4e", 0.3008, 0.107, 0.5948], ["O", "4e", 0.298, 0.7238, 0.4037], ["O", "4e", 0.3586, 0.1496, 0.1895], ["O", "4e", 0.3916, 0.0785, 0.8052], ["F", "4e", 0.2125, 0.5606, 0.7539], ["F", "4e", 0.4571, 0.1115, 0.3958]], "relaxed_in": "r²SCAN", "starting_structure": "a measured one from the Crystallography Open Database"}, "ground_state": {"method": "r²SCAN", "program": "dft", "energy_above_hull_meV_per_atom": 0, "band_gap_eV": 1.78, "magnetic_order": "none"}, "notes_on_the_results": {"notes": ["With 2% less and more volume (steps of 0.02 in ln V), and the shape and atoms relaxed, the pressure changes by +1.59 and −1.36 GPa, which is a bulk modulus of 73.6 GPa. Each 1% of volume changes a by 0.47%, b by 0.12% and c by 0.60%, and the angles too.", "The r²SCAN gap changes by −20 meV when squeezed and by +23 meV when stretched, so dE/d ln V is 1.08 eV and dE/dP is −14.7 meV per GPa.", "The least direct gap changes by −20 meV when squeezed and by +26 meV when stretched, so its dE/d ln V is 1.15 eV and its dE/dP is −15.6 meV per GPa."]}, "run_times": {"this_property": ["r²SCAN relaxation in a fixed cell, 9 runs (56 atoms, 60 k-points): from 56 s (5 steps) to 2.4 min (7 steps) on 16 vCPUs, summing to 15 min.", "r²SCAN single point with band energies, 3 runs (56 atoms, 16 k-points, bands at 39 k-points): 32 to 39 s each on 16 vCPUs (AMD EPYC), summing to 1.8 min.", "Together these used 4.5 vCPU-hours."]}}